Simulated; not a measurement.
{"formula": "LaAgTeS", "space_group": "R-3m", "property": "dielectric response", "method": {"name": "r²SCAN perturbation theory for the field, and r²SCAN+rVV10 finite displacements for the vibrations, at 0 K", "program": "dft", "known_error": "In our tests against measurements, in r²SCAN, electronic permittivities over 5, in transition metals' compounds, were typically 16% too high (12 crystals), and static ones under 20 in those compounds were 13% off (10, mostly measured at room temperature)."}, "notes": ["The indices and the reflectance, at normal incidence, hold well below the gap and above the vibrations, and the polarisability is by Clausius and Mossotti's relation. A single permittivity is a mean over directions, and the single index and the reflectance follow from the mean electronic permittivity. The principal indices are listed lowest first, and the birefringence is their spread.", "Tensors have x along a and y in the plane of a and b, and a Born tensor is that of the atom at its site's listed position, with a row for each direction of the field.", "The listed frequencies are harmonic, at Γ and transverse, with each degenerate set given once. Stability away from Γ wasn't calculated.", "The values leave out spin–orbit coupling.", "The remaining notes are on the crystal's structure and ground state.", "r²SCAN+rVV10 puts Cu's and Ag's filled d levels too high, so such a compound's gap is typically 0.6 to 1.1 eV too narrow, and can close.", "With spin–orbit coupling a gap in r²SCAN+rVV10 is usually too narrow, so it needn't be nearer the real one than the gap without."], "structure": {"cell": {"a": 4.676, "c": 35.118}, "sites": [["Ag", "6c", 0, 0, 0.1928], ["La", "6c", 0, 0, 0.3861], ["Te", "6c", 0, 0, 0.1115], ["S", "6c", 0, 0, 0.3034]], "relaxed_in": "r²SCAN+rVV10", "starting_structure": "a calculated one from the Alexandria database"}, "values": {"static_permittivity": 15.3, "electronic_permittivity": 7.95, "ionic_permittivity": 7.36, "refractive_index": 2.82, "principal_refractive_indices": [2.817, 2.82, 2.82], "birefringence": 0.003, "reflectance_below_the_gap": 0.227, "electronic_polarisability_Å3_per_formula_unit": 18.5, "static_permittivity_tensor": [[15.7, 0, 0], [0, 15.7, 0], [0, 0, 14.6]], "electronic_permittivity_tensor": [[7.95, 0, 0], [0, 7.95, 0], [0, 0, 7.94]], "born_charges_e": [{"site": "Ag", "mean": 1.18, "tensor": [[1.24, 0, 0], [0, 1.24, 0], [0, 0, 1.05]]}, {"site": "La", "mean": 4.3, "tensor": [[4.31, 0, 0], [0, 4.31, 0], [0, 0, 4.27]]}, {"site": "Te", "mean": -2.48, "tensor": [[-2.56, 0, 0], [0, -2.56, 0], [0, 0, -2.32]]}, {"site": "S", "mean": -2.99}], "infrared_active_frequencies_cm-1": [55, 83, 94, 116, 234, 241], "permittivity_that_each_adds": [0.04, 0.02, 3.02, 1.32, 2.1, 0.87], "other_optical_frequencies_cm-1": [22, 59, 75, 107, 112, 152, 238, 259], "highest_polar_longitudinal_frequency_cm-1": 282}, "ground_state": {"method": "r²SCAN+rVV10", "program": "dft", "energy_above_hull_meV_per_atom": 14, "magnetic_order": "none"}, "notes_on_the_results": {"notes": ["Of the 7.36 that the ions add to the mean permittivity, 3.02 comes from the vibration at 94 cm⁻¹ (kinetic energy 67% Te, 21% Ag and 11% La), 2.10 from that at 234 cm⁻¹ (83% S and 17% La) and 1.32 from that at 116 cm⁻¹ (65% Te, 22% Ag and 13% La). The polar vibrations' mean frequency, weighted by what each adds and taken over inverse squares, is 122 cm⁻¹.", "The lowest optical vibration's kinetic energy is 57% Ag and 35% Te, and the highest one's 91% S.", "The structure's symmetry forbids piezoelectricity."]}, "run_times": {"this_property": ["r²SCAN+rVV10 finite-difference Γ-point phonons with their ground state (8 atoms, 100 k-points): 30 s on 16 vCPUs (AMD EPYC).", "r²SCAN DFPT permittivity and Born charges with their ground state (8 atoms, 100 k-points, further k-points of its own for the field's response): 23 s on 16 vCPUs (AMD EPYC).", "Together these used 14 vCPU-minutes."]}}